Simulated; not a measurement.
{"formula": "MgGa2Te2Se2", "space_group": "P1", "property": "large polarons", "method": {"name": "r²SCAN+rVV10, by Fröhlich's model and Feynman's solution of it, from the band masses, the Born charges and the vibrations at Γ, with the response to a field in r²SCAN", "program": "dft", "known_error": "In our tests on six simple semiconductors and halides, the electrons' coupling lay within 20% of the value that follows from measurements in five (listed by Devreese, arXiv:cond-mat/0004497) and was half of it in CuCl (whose measured phonon we took from memory), and holes, edges of d or f bands and compounds of Pb, Bi or Po weren't tested."}, "notes": ["Spin–orbit coupling is left out. Where an edge is made of the levels of Te or Se, other than s levels, it can change that carrier's mass severalfold, and the other values change with the mass.", "Masses are in electron masses, at the polar phonons' energy from each band edge, and α is the Fröhlich coupling. The model leaves out short-range forces, which can trap a carrier whatever its α.", "Here k is in the reciprocal vectors of the cell that is given.", "The remaining notes are on the crystal's structure and ground state.", "The gap in r²SCAN+rVV10 is typically 20 to 30% too narrow, by our tests.", "With spin–orbit coupling a gap in r²SCAN+rVV10 is usually too narrow, so it needn't be nearer the real one than the gap without."], "values": {"electron_frohlich_coupling": 0.421, "electron_polaron_binding_meV": 12, "electron_polaron_mass_m_e": 0.22, "hole_frohlich_coupling": 0.895, "hole_polaron_binding_meV": 26, "hole_polaron_mass_m_e": 0.82, "mean_longitudinal_polar_phonon_meV": 29}, "structure": {"cell": {"a": 5.917, "b": 5.981, "c": 6.946, "alpha": 114.32, "beta": 114.44, "gamma": 90.2}, "sites": [["Mg", "1a", 0, 0, 0], ["Ga", "1a", 0.2718, 0.7746, 0.497], ["Ga", "1a", 0.4998, 0.5415, 0.995], ["Te", "1a", 0.1136, 0.16, 0.7195], ["Te", "1a", 0.8678, 0.4167, 0.2758], ["Se", "1a", 0.4026, 0.8986, 0.2599], ["Se", "1a", 0.613, 0.6293, 0.7308]], "relaxed_in": "r²SCAN+rVV10", "starting_structure": "a calculated one from the Open Quantum Materials Database"}, "ground_state": {"method": "r²SCAN+rVV10", "program": "dft", "energy_above_hull_meV_per_atom": 37, "magnetic_order": "none"}, "notes_on_the_results": {"notes": ["ε∞ is 6.88 and ε₀ is 9.65, and 1/ε∞ − 1/ε₀, as a mean over directions, is 0.0418. The longitudinal polar modes that screen most lie between 14 and 37 meV.", "Electrons, at Γ: the conductivity mass is 0.21, and α uses ⟨√m⟩² = 0.21. Summed over the polar modes, α is 0.42, and with a mean phonon of 29 meV the length √(ħ/2mω) is 25.1 Å. The polaron is bound by 12.3 meV, and its mass is 0.22. Another valley at the zone-boundary point k = (0.5, −0.5, 0), 0.07 eV further from the gap, is left out.", "Holes, at a point near k = (0.01, 0.22, 0.09): the conductivity mass is 0.65, and α uses ⟨√m⟩² = 0.92. Summed over the polar modes, α is 0.90, and with a mean phonon of 29 meV the length √(ħ/2mω) is 12.0 Å. The polaron is bound by 26.2 meV, and its mass is 0.82. With the band's anisotropy, the coupling is taken to add to the polaron's mass as α = 1.23 would in a round band. By direction and band, the masses run from about 0.27 to 3.8 or more, so one mass stands for them only roughly. At 0.32 Å⁻¹ from this edge the band is still within 0.02 eV of it, where even the heaviest fitted mass would put it 0.10 eV away. So the band is flatter along that way than the model takes it to be, or has another valley there, and these carriers' values are rough. Another valley at a point near k = (0.47, −0.46, 0), 0.14 eV further from the gap, is left out."]}, "run_times": {"this_property": ["r²SCAN+rVV10 finite-difference Γ-point phonons with their ground state (7 atoms, 96 k-points): 3.4 min on 16 vCPUs (Intel Xeon).", "r²SCAN DFPT permittivity and Born charges with their ground state (7 atoms, 96 k-points, further k-points of its own for the field's response): 91 s on 16 vCPUs (Intel Xeon).", "r²SCAN+rVV10 single point with band energies, 2 runs (7 atoms, 4×4×4 k-mesh): 14 s (bands at 189 k-points) and 26 s (bands at 393 k-points) on 16 vCPUs (Intel Xeon).", "r²SCAN+rVV10 single point with band energies, 7 runs (7 atoms, 4×4×4 k-mesh): from 14 s (bands at 1 k-point) to 24 s (bands at 36 k-points) on 4 vCPUs (Intel Xeon), summing to 2.3 min.", "Together these used 98 vCPU-minutes."]}}